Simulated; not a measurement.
{"formula": "NaCd2InTe4", "space_group": "I-42m", "property": "effective masses", "method": {"name": "r²SCAN+rVV10 without spin–orbit coupling or phonons, as the bare bands' conductivity masses, averaged over each edge's carriers at 300 K", "program": "The DFT code and BoltzTraP2 26.3.1", "known_error": "In our tests against HSE06 with spin–orbit coupling, r²SCAN's mean masses were 8% off for the electrons of 12 semiconductors and 13% off for the holes of nine, which were mostly too light."}, "notes": ["A carrier's mass is the harmonic mean over directions.", "The distance to the next band is the least at one k-point, among the states within 0.1 eV of the edge.", "Spin–orbit coupling on its heavy atoms can change the masses markedly.", "The remaining notes are on the crystal's structure and ground state.", "The gap in r²SCAN+rVV10 is typically 20 to 30% too narrow, by our tests.", "With spin–orbit coupling a gap in r²SCAN+rVV10 is usually too narrow, so it needn't be nearer the real one than the gap without."], "values": {"electron_mass_mₑ": 0.15, "electron_density_of_states_mass_mₑ": 0.14, "effective_density_of_conduction_states_at_300_K_per_cm3": 1.4e+18, "conduction_bottom_at": "Γ", "distance_to_the_next_conduction_band_eV": 1.38, "hole_mass_mₑ": 0.67, "hole_masses_by_direction_mₑ": {"in the ab plane": 0.76, "along c": 0.54}, "hole_density_of_states_mass_mₑ": 0.72, "effective_density_of_valence_states_at_300_K_per_cm3": 1.5e+19, "valence_top_at": "Γ", "distance_to_the_next_valence_band_eV": 0.05}, "structure": {"cell": {"a": 6.732, "c": 12.715}, "sites": [["Na", "2a", 0, 0, 0], ["Cd", "4d", 0, 0.5, 0.25], ["In", "2b", 0, 0, 0.5], ["Te", "8i", 0.238, 0.238, 0.3716]], "relaxed_in": "r²SCAN+rVV10", "starting_structure": "a calculated one, made by putting other elements into a structure from the Materials Project or the Crystallography Open Database and relaxing it with the learned potential PET-OMat"}, "ground_state": {"method": "r²SCAN+rVV10", "program": "dft", "energy_above_hull_meV_per_atom": 27, "magnetic_order": "none"}, "run_times": {"this_property": ["r²SCAN+rVV10 single point with band energies (8 atoms, 32 k-points, bands at 27 k-points): 20 s on 4 vCPUs (Intel Xeon).", "r²SCAN+rVV10 single point with band energies, 5 runs (8 atoms, 32 k-points): from 8 s (bands at 182 k-points) to 27 s (bands at 115 k-points) on 16 vCPUs, summing to 85 s.", "BoltzTraP2, band interpolation and Boltzmann transport (8 atoms, 4 bands, 515 irreducible k-points): 10 s on 4 vCPUs (AMD EPYC).", "Together these used 25 vCPU-minutes."]}}